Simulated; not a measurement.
{"formula": "Sn4Te2SeS", "space_group": "P2/m", "property": "Mössbauer parameters", "of": {"nucleus": "119Sn"}, "method": {"name": "r²SCAN+rVV10", "program": "dft", "known_error": "These runs use's own PAW data, which differ from the ground state's."}, "notes": ["The parameters are for atoms at rest. Velocities are for the γ ray of 23.87 keV. The splitting has the sign of eQVzz, for the excited level's tabulated quadrupole moment Q of −132 mb (Stone, IAEA, INDC(NDS)-0833, 2021). A site's number counts its element's sites in the structure's order.", "The isomer shift is against CaSnO₃ or SnO₂, from the density at the nucleus by a straight line that is fitted to the measured shifts of 27 sites. How well it ranks similar crystals hasn't been tested.", "Spin–orbit coupling is left out, which can move the gradients at and beside Sn and Te. In our tests it moved some heavy elements' by next to nothing, and Bi's in Bi₂Se₃ by over half.", "The remaining notes are on the crystal's structure and ground state.", "The ground state's two gaps alone don't show whether spin–orbit coupling has inverted the bands."], "caution": "The crystal's structure or ground state is in some doubt; see the notes after the results.", "structure": {"cell": {"a": 7.446, "b": 4.327, "c": 7.492, "beta": 109.6}, "sites": [["Sn", "2m", 0.2706, 0, 0.7518], ["Sn", "2n", 0.273, 0.5, 0.2622], ["Te", "1a", 0, 0, 0], ["Te", "1f", 0, 0.5, 0.5], ["Se", "1e", 0.5, 0.5, 0], ["S", "1g", 0.5, 0, 0.5]], "relaxed_in": "r²SCAN+rVV10", "starting_structure": "a calculated one from the Alexandria database"}, "values": {"sites": {"Sn1": {"isomer_shift_mm_per_s": 3.6, "quadrupole_splitting_mm_per_s": -0.19, "Vzz_1e21_V_per_m2": 2.26, "asymmetry": 0.05, "Vzz_axis": "along its bonds to S and Te"}, "Sn2": {"isomer_shift_mm_per_s": 3.63, "quadrupole_splitting_mm_per_s": 0.19, "Vzz_1e21_V_per_m2": -2.27, "asymmetry": 0.18, "Vzz_axis": "along its bonds to Se and Te"}}, "mean_isomer_shift_mm_per_s": 3.61}, "ground_state": {"method": "r²SCAN+rVV10", "program": "dft", "energy_above_hull_meV_per_atom": 50, "magnetic_order": "none"}, "notes_on_the_results": {"notes": ["By Löwdin's projections in the DFT code, Sn1's valence shell holds 1.88 s and 1.85 p electrons, of which the p orbital along the axis of Vzz holds 0.60 electrons, and the two across it 0.62 each on average; Sn2's valence shell holds 1.88 s and 1.82 p electrons, of which the p orbital along the axis of Vzz holds 0.62 electrons, and the two across it 0.60 each on average. These counts move charge from anions to cations, so they compare only between sites with like neighbours, and to about 0.03 electron. In our tests an imbalance of under 0.2 electron followed the gradient poorly. In a few test crystals an s electron was worth about +3.6 mm/s of shift, and a p electron −0.4.", "The remaining notes are on the crystal's structure and ground state.", "The ground state's bands, in r²SCAN+rVV10, touch or overlap only slightly, and that functional can close a real gap."]}, "run_times": {"this_property": ["r²SCAN+rVV10 single point with electric field gradients (8 atoms, 1,760 k-points): 28 s on 16 vCPUs (Intel Xeon).", "r²SCAN+rVV10 single point with electric field gradients on a coarser k-mesh as a check (8 atoms, 864 k-points): 2.2 min on 4 vCPUs (Intel Xeon).", "r²SCAN+rVV10 single point (8 atoms, 384 k-points): 22 s on 16 vCPUs (AMD EPYC).", "Together these used 22 vCPU-minutes."]}}